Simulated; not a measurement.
{"series": "Ions by the loss of OH from SnClₙ(OH)2, in the gas", "what_changes": "the number of Cl ligands, n", "about": "These values are gathered from the members' own records, and the series may have further members that aren't given here. A pair of members is compared in the methods that have both. The methods disagree on it if two put it in opposite orders, each by more than any stated margin, and it's otherwise too close to tell if one is within that margin. Signs are counted likewise. A percentage is null where the mean size is within the margin. Agreement between methods doesn't show that they're right.", "quantities": [{"quantity": "the threshold at 0 K of dissociative attachment, with the electron on what is lost, in eV", "methods_and_checks": ["A threshold is the least energy that an electron has to bring for the parts at rest, with no barrier or resonance calculated, and a negative one means that the step gives out energy. Single points in PySCF, in a triple-zeta basis with diffuse functions (quadruple zeta for CCSD(T)), on ωB97X-D3(BJ) structures, with a shared spin–orbit shift and, unless the value is vertical, zero-point energy. A member may never have been made. Each ion has the lowest form that any start reached. Other isomers weren't searched for, and may lie lower. Thresholds of attachment aren't checked against measurements."], "members": [{"member": "e⁻ + Sn(OH)2 → Sn(OH) + OH⁻", "ωB97M-V": 2.38, "PBE0-D3(BJ)": 2.4, "r²SCAN-D4": 2.43, "B2GP-PLYP-D3(BJ)": 2.36, "CCSD(T)": 2.37}, {"member": "e⁻ + SnCl(OH)2 → SnCl(OH) + OH⁻", "ωB97M-V": 0.04, "PBE0-D3(BJ)": 0.18, "r²SCAN-D4": 0.26, "B2GP-PLYP-D3(BJ)": -0.05, "CCSD(T)": -0.02}, {"member": "e⁻ + SnCl2(OH)2 → SnCl2(OH) + OH⁻", "ωB97M-V": 1.93, "PBE0-D3(BJ)": 1.91, "r²SCAN-D4": 1.86, "B2GP-PLYP-D3(BJ)": 1.88, "CCSD(T)": 2.0}], "agreement": {"margin": 0.05, "all methods": {"on_each_member's_sign": {"agree": 2, "disagree": 0, "too_close_to_tell": 1}, "on_each_pair's_order": {"agree": 3, "disagree": 0}}, "PBE0-D3(BJ) against ωB97M-V": {"on_each_member's_sign": {"agree": 2, "disagree": 0, "too_close_to_tell": 1}, "on_each_pair's_order": {"agree": 3, "disagree": 0}, "mean_difference": 0.0467, "mean_absolute_difference_as_percent_of_the_mean_size": 4.1, "mean_absolute_difference_in_changes_between_members_as_percent_of_their_mean_size": 6.8}, "r²SCAN-D4 against ωB97M-V": {"on_each_member's_sign": {"agree": 2, "disagree": 0, "too_close_to_tell": 1}, "on_each_pair's_order": {"agree": 3, "disagree": 0}, "mean_difference": 0.0667, "mean_absolute_difference_as_percent_of_the_mean_size": 7.8, "mean_absolute_difference_in_changes_between_members_as_percent_of_their_mean_size": 12.4}, "B2GP-PLYP-D3(BJ) against ωB97M-V": {"on_each_member's_sign": {"agree": 2, "disagree": 0, "too_close_to_tell": 1}, "on_each_pair's_order": {"agree": 3, "disagree": 0}, "mean_difference": -0.0533, "mean_absolute_difference_as_percent_of_the_mean_size": 3.7, "mean_absolute_difference_in_changes_between_members_as_percent_of_their_mean_size": 3.0}, "CCSD(T) against ωB97M-V": {"on_each_member's_sign": {"agree": 2, "disagree": 0, "too_close_to_tell": 1}, "on_each_pair's_order": {"agree": 3, "disagree": 0}, "mean_difference": 0.0, "mean_absolute_difference_as_percent_of_the_mean_size": 3.2, "mean_absolute_difference_in_changes_between_members_as_percent_of_their_mean_size": 5.6}}}, {"quantity": "the threshold at 0 K of dissociative ionisation, in eV", "methods_and_checks": ["A threshold is the least energy that an electron has to bring for the parts at rest, with no barrier or resonance calculated, and a negative one means that the step gives out energy. Single points in PySCF, in a triple-zeta basis with diffuse functions (quadruple zeta for CCSD(T)), on ωB97X-D3(BJ) structures, with a shared spin–orbit shift and, unless the value is vertical, zero-point energy. A member may never have been made. Each ion has the lowest form that any start reached. Other isomers weren't searched for, and may lie lower. The check that follows covers only the members that are marked as within it. On 16 measured thresholds of dissociative ionisation (of halomethanes, three hydrides and three carbonyls), ωB97M-V is off by a mean of 0.25 eV (2.1%), which passes the limit of 3% that was set beforehand, as do its trends."], "members": [{"member": "e⁻ + Sn(OH)2 → Sn(OH)⁺ + OH + 2 e⁻", "ωB97M-V": 10.76, "PBE0-D3(BJ)": 10.72, "r²SCAN-D4": 10.84, "B2GP-PLYP-D3(BJ)": 10.76, "CCSD(T)": 10.86}, {"member": "e⁻ + SnCl(OH)2 → SnCl(OH)⁺ + OH + 2 e⁻", "ωB97M-V": 11.52, "PBE0-D3(BJ)": 11.41, "r²SCAN-D4": 11.48, "B2GP-PLYP-D3(BJ)": 11.49, "CCSD(T)": 11.61}, {"member": "e⁻ + SnCl2(OH)2 → SnCl2(OH)⁺ + OH + 2 e⁻", "ωB97M-V": 12.13, "PBE0-D3(BJ)": 12.0, "r²SCAN-D4": 12.06, "B2GP-PLYP-D3(BJ)": 12.1, "CCSD(T)": 12.23}], "agreement": {"margin": 0.05, "all methods": {"on_each_member's_sign": {"agree": 3, "disagree": 0}, "on_each_pair's_order": {"agree": 3, "disagree": 0}}, "PBE0-D3(BJ) against ωB97M-V": {"on_each_member's_sign": {"agree": 3, "disagree": 0}, "on_each_pair's_order": {"agree": 3, "disagree": 0}, "mean_difference": -0.0933, "mean_absolute_difference_as_percent_of_the_mean_size": 0.8, "mean_absolute_difference_in_changes_between_members_as_percent_of_their_mean_size": 6.6}, "r²SCAN-D4 against ωB97M-V": {"on_each_member's_sign": {"agree": 3, "disagree": 0}, "on_each_pair's_order": {"agree": 3, "disagree": 0}, "mean_difference": -0.01, "mean_absolute_difference_as_percent_of_the_mean_size": 0.6, "mean_absolute_difference_in_changes_between_members_as_percent_of_their_mean_size": 10.9}, "B2GP-PLYP-D3(BJ) against ωB97M-V": {"on_each_member's_sign": {"agree": 3, "disagree": 0}, "on_each_pair's_order": {"agree": 3, "disagree": 0}, "mean_difference": -0.02, "mean_absolute_difference_as_percent_of_the_mean_size": 0.2, "mean_absolute_difference_in_changes_between_members_as_percent_of_their_mean_size": 2.2}, "CCSD(T) against ωB97M-V": {"on_each_member's_sign": {"agree": 3, "disagree": 0}, "on_each_pair's_order": {"agree": 3, "disagree": 0}, "mean_difference": 0.0967, "mean_absolute_difference_as_percent_of_the_mean_size": 0.8, "mean_absolute_difference_in_changes_between_members_as_percent_of_their_mean_size": 0.7}}}, {"quantity": "the threshold at 0 K of dissociative attachment, with the electron on what remains, in eV", "methods_and_checks": ["A threshold is the least energy that an electron has to bring for the parts at rest, with no barrier or resonance calculated, and a negative one means that the step gives out energy. Single points in PySCF, in a triple-zeta basis with diffuse functions (quadruple zeta for CCSD(T)), on ωB97X-D3(BJ) structures, with a shared spin–orbit shift and, unless the value is vertical, zero-point energy. A member may never have been made. Each ion has the lowest form that any start reached. Other isomers weren't searched for, and may lie lower. Thresholds of attachment aren't checked against measurements."], "members": [{"member": "e⁻ + Sn(OH)2 → Sn(OH)⁻ + OH", "ωB97M-V": 3.29, "PBE0-D3(BJ)": 3.08, "r²SCAN-D4": 3.08, "B2GP-PLYP-D3(BJ)": 3.31, "CCSD(T)": 3.28}, {"member": "e⁻ + SnCl(OH)2 → SnCl(OH)⁻ + OH", "ωB97M-V": 0.69, "PBE0-D3(BJ)": 0.67, "r²SCAN-D4": 0.75, "B2GP-PLYP-D3(BJ)": 0.67, "CCSD(T)": 0.71}, {"member": "e⁻ + SnCl2(OH)2 → SnCl2(OH)⁻ + OH", "ωB97M-V": -0.18, "PBE0-D3(BJ)": -0.21, "r²SCAN-D4": -0.2, "B2GP-PLYP-D3(BJ)": -0.23, "CCSD(T)": -0.09}], "agreement": {"margin": 0.05, "all methods": {"on_each_member's_sign": {"agree": 3, "disagree": 0}, "on_each_pair's_order": {"agree": 3, "disagree": 0}}, "PBE0-D3(BJ) against ωB97M-V": {"on_each_member's_sign": {"agree": 3, "disagree": 0}, "on_each_pair's_order": {"agree": 3, "disagree": 0}, "mean_difference": -0.0867, "mean_absolute_difference_as_percent_of_the_mean_size": 6.2, "mean_absolute_difference_in_changes_between_members_as_percent_of_their_mean_size": 5.5}, "r²SCAN-D4 against ωB97M-V": {"on_each_member's_sign": {"agree": 3, "disagree": 0}, "on_each_pair's_order": {"agree": 3, "disagree": 0}, "mean_difference": -0.0567, "mean_absolute_difference_as_percent_of_the_mean_size": 7.0, "mean_absolute_difference_in_changes_between_members_as_percent_of_their_mean_size": 7.8}, "B2GP-PLYP-D3(BJ) against ωB97M-V": {"on_each_member's_sign": {"agree": 3, "disagree": 0}, "on_each_pair's_order": {"agree": 3, "disagree": 0}, "mean_difference": -0.0167, "mean_absolute_difference_as_percent_of_the_mean_size": 2.2, "mean_absolute_difference_in_changes_between_members_as_percent_of_their_mean_size": 2.0}, "CCSD(T) against ωB97M-V": {"on_each_member's_sign": {"agree": 3, "disagree": 0}, "on_each_pair's_order": {"agree": 3, "disagree": 0}, "mean_difference": 0.0333, "mean_absolute_difference_as_percent_of_the_mean_size": 2.9, "mean_absolute_difference_in_changes_between_members_as_percent_of_their_mean_size": 2.9}}}]}